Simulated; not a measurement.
{"series": "Decomposition of TiCp(L)3 in the gas", "what_changes": "the ligand L", "about": "These values are gathered from the members' own records, and the series may have further members that aren't given here. A pair of members is compared in the methods that have both. The methods disagree on it if two put it in opposite orders, each by more than any stated margin, and it's otherwise too close to tell if one is within that margin. Signs are counted likewise. A percentage is null where the mean size is within the margin. Agreement between methods doesn't show that they're right.", "quantities": [{"quantity": "log10 of the forward rate per second of the first step of decomposition, or of a ceiling on it, at 300 °C", "methods_and_checks": ["Single points in Gaussian bases in the DFT code, on PBE0-D3(BJ) structures, for the single steps that a search with the learned potential OrbMol-v2 found likeliest. Saddles have transition-state theory's rates, and bonds that break without one a ceiling, from rejoining at every collision. The rates are for 10 Pa of the vapour in 100 Pa of N2, and are forward ones alone, so less is lost where the products rejoin. Surfaces, chains and routes of several steps aren't counted, and can be far faster. Against 5 measured rates of silanes' and aluminium alkyls' eliminations at high pressure, the rates were off by a mean factor of 18.1 in ωB97M-V, 19.8 in PBE0-D3(BJ) and 86.0 in r²SCAN-D4. As free-energy barriers, in ωB97M-V, 8 differences between them of over 0.2 eV (0.68 on average) were 29% off, and 100% had the right sign. So ωB97M-V missed our pass mark (tenfold, with differences under 50% off and 85% right in sign). No transition metal's rate was checked, nor the slowing at low pressure."], "members": [{"member": "Ti(N(CH3)2)3Cp", "note": "In ωB97M-V at 300 °C the fastest is Ti(N(CH3)2)3Cp → Ti(CH3NCH2)(N(CH3)2)Cp + HN(CH3)2, which has the rate of its saddle. It's for single molecules, with no oligomer counted. Its own record has doubts.", "ωB97M-V": 0.9, "PBE0-D3(BJ)": 2.1, "r²SCAN-D4": 2.0, "ωB97M(2)": 1.2, "CCSD(T)": 1.0}, {"member": "TiCpCl3", "note": "In ωB97M-V at 300 °C the fastest is TiCpCl3 → TiCl3 + Cp, which has only a ceiling. It's for single molecules, with no oligomer counted. Its own record has doubts.", "ωB97M-V": -6.8, "PBE0-D3(BJ)": -7.9, "r²SCAN-D4": -9.1, "ωB97M(2)": -10.7, "CCSD(T)": -10.5}], "agreement": {"margin": 0.5, "all methods": {"on_each_member's_sign": {"agree": 2, "disagree": 0}, "on_each_pair's_order": {"agree": 1, "disagree": 0}}, "PBE0-D3(BJ) against ωB97M-V": {"on_each_member's_sign": {"agree": 2, "disagree": 0}, "on_each_pair's_order": {"agree": 1, "disagree": 0}, "mean_difference": 0.05, "mean_absolute_difference_as_percent_of_the_mean_size": 29.9, "mean_absolute_difference_in_changes_between_members_as_percent_of_their_mean_size": 29.9}, "r²SCAN-D4 against ωB97M-V": {"on_each_member's_sign": {"agree": 2, "disagree": 0}, "on_each_pair's_order": {"agree": 1, "disagree": 0}, "mean_difference": -0.6, "mean_absolute_difference_as_percent_of_the_mean_size": 44.2, "mean_absolute_difference_in_changes_between_members_as_percent_of_their_mean_size": 44.2}, "ωB97M(2) against ωB97M-V": {"on_each_member's_sign": {"agree": 2, "disagree": 0}, "on_each_pair's_order": {"agree": 1, "disagree": 0}, "mean_difference": -1.8, "mean_absolute_difference_as_percent_of_the_mean_size": 54.5, "mean_absolute_difference_in_changes_between_members_as_percent_of_their_mean_size": 54.5}, "CCSD(T) against ωB97M-V": {"on_each_member's_sign": {"agree": 2, "disagree": 0}, "on_each_pair's_order": {"agree": 1, "disagree": 0}, "mean_difference": -1.8, "mean_absolute_difference_as_percent_of_the_mean_size": 49.4, "mean_absolute_difference_in_changes_between_members_as_percent_of_their_mean_size": 49.4}}}]}